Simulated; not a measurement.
{"formula": "Tl3PS4", "space_group": "Pnma", "property": "an insulator's band gap by Slater's half-occupation idea, a semilocal stand-in for GW", "method": {"name": "the DFT-1/2 method, starting from the crystal as relaxed in r²SCAN+rVV10", "program": "VASP 6.6.1; Quantum ESPRESSO 7.5 for the free atoms' tabulated potentials", "run_in": "PBEsol-1/2", "in_general": "Ferreira, Marques and Teles's method (2008) adds to PBEsol the change in an atom's potential on losing half an electron, cut off to give the widest gap. It is self-consistent, without spin–orbit coupling. Against Tran and Blaha's measured gaps (2017), ours average 0.3 eV too wide for 32 semiconductors (at worst 1.0), and too narrow for five wide-gap oxides (0.5), seven wide-gap halides (1.0), and copper(I) oxide and halides (0.9). Quantum ESPRESSO's atomic code gives that change in the potential, and VASP the levels. Our own scripts trim the change, add it to the PAW data, choose the shells and radii, and find the band edges.", "caveats": ["Its base functional and its rule for d shells were kept here partly because the alternatives overshot measured gaps further, and this crystal may have been among those compared."]}, "values": {"band_gap_in_PBEsol-1/2_in_eV": 2.96, "excess_of_the_least_direct_gap_over_the_band_gap_in_PBEsol-1/2_in_eV": 0}, "structure": {"cell": {"a": 8.758, "b": 10.754, "c": 8.992}, "sites": [["Tl", "4c", 0.1172, 0.25, 0.1114], ["Tl", "8d", 0.0571, 0.5474, 0.3029], ["P", "4c", 0.2222, 0.25, 0.5284], ["S", "4c", 0.0068, 0.25, 0.4396], ["S", "4c", 0.2003, 0.25, 0.7576], ["S", "8d", 0.161, 0.5939, 0.9659]], "relaxed_in": "r²SCAN+rVV10", "starting_structure": "a measured one from the Crystallography Open Database"}, "notes_on_the_results": {"notes": ["Band gap in PBEsol-1/2, by VASP, on the structure that r²SCAN+rVV10 gave: 2.96 eV, direct, at Γ.", "In plain PBEsol, the valence top's projection on the atoms' orbitals is 62% S p and 32% Tl s. Half an electron was taken from each of S 3p and Tl 6s.", "The radii were scanned on a coarser k-mesh, where plain PBEsol gives a gap of 1.85 eV. Each shell was scanned with the other kept shells corrected. With S 3p's potential cut off at 1.41, 1.65 and 1.94 Å, the gap is 2.80, 2.95 and 2.88 eV, against 2.03 without it, so 1.70 Å was taken, at the peak of a curve through those. With Tl 6s's potential cut off at 1.31, 1.53 and 1.79 Å, the gap is 2.88, 2.96 and 2.89 eV, against 2.58 without it, so 1.54 Å was taken, at the peak of a curve through those.", "With the correction, the projection is 64% S p and 32% Tl s at the valence top, and 31% S p, 26% P s and 25% Tl p at the conduction bottom.", "Band gap in r²SCAN+rVV10 itself, by our DFT code in the ground state: 2.20 eV, direct, at a point near k = (0, 0, 0.17). Here k is in the reciprocal axes of the conventional cell."]}, "run_times": {"this_calculation": ["VASP, PBEsol-1/2 ground state and band-edge search, with the coarser runs that choose the correction (32 atoms, 3×3×3 k-mesh): 54 min on 16 vCPUs (AMD EPYC)."]}}